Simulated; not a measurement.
{"formula": "LiScO2", "space_group": "I4_1/amd", "property": "point defect", "of": {"defect": "C on O's site"}, "method": {"name": "HSE06 supercell at one k-point, with the atoms held where r²SCAN left them after a search in PBEsol, and corrected for its size", "program": "VASP 6.6.1, with our DFT code for the band gap and the permittivities, and pydefect 0.10.1 for the correction"}, "notes": ["Charges from +4 to −2 were calculated, in a supercell of 96 atoms whose images lie 10.0 Å apart. There, at one mean-value k-point, away from Γ, VASP relaxed 28 defect structures with PBEsol, and then, with r²SCAN, the best at each charge that the defect held. A relaxation stops, often at its first step in the second functional, once it is predicted to gain under 4 meV more in the first or 8 meV in the second, and that gain is counted. One that runs out of steps may have up to 50 meV left. The size correction (after Kumagai and Oba) uses a static permittivity of 17 to 35 by axis.", "The remaining notes are on the crystal's structure and ground state.", "The gap in r²SCAN is typically 20 to 30% too narrow, by our tests."], "caution": "Some of these results are doubtful; see the notes after them.", "structure": {"origin_choice": 2, "cell": {"a": 4.18, "c": 9.277}, "sites": [["Li", "4a", 0, 0.75, 0.125], ["Sc", "4b", 0, 0.25, 0.375], ["O", "8e", 0, 0.25, 0.1461]], "relaxed_in": "r²SCAN", "starting_structure": "a calculated one from the Materials Project"}, "values": {"host_band_gap_eV": 5.75, "stable_charges": null, "transition_levels": [{"charges": "+4/0", "above_valence_band_eV": null, "below_conduction_band_eV": null}, {"charges": "0/-1", "above_valence_band_eV": 3.22, "below_conduction_band_eV": 2.54}, {"charges": "-1/-2", "above_valence_band_eV": 3.79, "below_conduction_band_eV": 1.96}]}, "ground_state": {"method": "r²SCAN", "program": "our DFT code", "energy_above_hull_meV_per_atom": 0, "magnetic_order": "none"}, "notes_on_the_results": {"notes": ["VASP then ran HSE06 on eight of the defect's structures and on the perfect cell, with the atoms held. Those are the states that were stable in r²SCAN or might become so, and the hybrid hasn't tested any other charge. The valence-band top is the perfect cell's highest level, moved by r²SCAN's step from its k-point to the true top, and the gap of 5.8 eV is HSE06's by our DFT code.", "The study in r²SCAN has these doubts. The closed shell at a charge of +2 came out unstable beside a stable open one, from whose structure it wasn't started. So a lower form or spin of it may have been missed, and its energy and levels aren't settled. That charge may be the lowest in mid-gap, so the energy there isn't settled. The hybrid ran only on its structures, so a level beside a charge of +2 isn't settled here either.", "As the Fermi level rises through the gap, the defect's charge seems to go from +4 to 0, then −1, then −2. (+4/0) isn't settled, and came out 2.81 eV above the valence-band top and 2.95 eV below the conduction-band bottom. It takes more than one electron at once (negative U), and there the charge +3 lies 0.09 eV higher, +2 lies 0.25 eV higher and +1 lies 0.16 eV higher. (0/−1) lies 3.22 eV above the valence-band top and 2.54 eV below the conduction-band bottom. (−1/−2) lies 3.79 eV above the valence-band top and 1.96 eV below the conduction-band bottom.", "Counting from the valence-band top, the study from r²SCAN's energies, in the same gap, has (+4/+1) at 2.68 eV; (+1/0) at 2.70 eV; (0/−1) at 3.20 eV; (−1/−2) at 3.77 eV. Not all of that study's levels are settled.", "At a charge of −2, it has 3 Sc at 2.07 Å and 3 Li at 2.08 to 2.20 Å, where O had 3 Li at 2.10 to 2.52 Å and 3 Sc at 2.11 Å. At a charge of −1, with one unpaired electron and 59% of the atoms' spin on one C, it has 3 Sc at 2.12 to 2.19 Å and 3 Li at 2.13 to 2.21 Å, where O had 3 Li at 2.10 to 2.52 Å and 3 Sc at 2.11 Å. At a charge of 0, with two unpaired electrons and 60% of the atoms' spin on one C, it has 3 Sc at 2.18 to 2.31 Å and 3 Li at 2.19 to 2.23 Å, where O had 3 Li at 2.10 to 2.52 Å and 3 Sc at 2.11 Å. At a charge of +4, it has 2 O at 1.33 Å and 2 Li at 2.11 to 2.28 Å, where O had 3 Li at 2.10 to 2.52 Å and 3 Sc at 2.11 Å (of which 1 Li is now 3.28 Å away and 3 Sc are now 2.43 to 4.00 Å away), and lies 1.8 Å off the site, and one Li atom has moved 0.8 Å away from the defect's site.", "No charge more positive than +4 was calculated, though it may reach one, so a level may be missing. Each charge's spin was chosen at a k-point that splits degenerate levels, and in PBEsol unless another came close there, so a higher one may be the true one. Only the nearest neighbours are listed, so longer bonds may be left out.", "HSE06 often makes so wide a gap too narrow, by a few tenths of an eV or, in the widest, by over 2 eV, so levels may lie further from one edge or both than is given, and one just inside the true gap may be missed.", "The remaining notes are on the crystal's structure and ground state.", "Learned potentials relaxed some other structures of this formula and put them higher, and DFT didn't calculate them, so one may still be lower."], "on_the_method": {"known_error": "Only two deep acceptors' levels were checked, which were 0.06 and 0.13 eV deeper than measured."}}, "run_times": {"this_property": ["Our DFT code, r²SCAN single point (8 atoms, 128 k-points): 4 s on 4 vCPUs (Intel Xeon 6975P-C).", "Our DFT code, HSE06 single point with band energies (8 atoms, 75 k-points, bands at 2 k-points): 14 s on 16 vCPUs (Intel Xeon).", "Our DFT code, r²SCAN single point with band energies (8 atoms, 245 k-points, bands at 4 k-points): 10 s on 4 vCPUs (Intel Xeon).", "Our DFT code, r²SCAN DFPT Γ-point phonons, permittivity and Born charges with their ground state (8 atoms, 128 k-points, further k-points of its own for the field's response): 22 s on 4 vCPUs (AMD EPYC).", "pydefect, finite-size charge corrections, 44 runs: 2 to 4 s each on 4 vCPUs, summing to 1.9 min.", "Its runs, timed or not, include those on the perfect crystal, and the semilocal search for the defect's structures."]}}